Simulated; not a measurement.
{"series": "Crystals in P4/mbm with 2+4 Nb and 4 X in the primitive cell: Hall coefficients", "what_changes": "the element X, and at times its site or the structure's type", "about": "These values are gathered from the members' own records, and the series may have further members that aren't given here. A pair of members is compared in the methods that have both. The methods disagree on it if two put it in opposite orders, each by more than any stated margin, and it's otherwise too close to tell if one is within that margin. Signs are counted likewise. A percentage is null where the mean size is within the margin. Agreement between methods doesn't show that they're right.", "quantities": [{"quantity": "the mean weak-field Hall coefficient at 295 K, for equal mean free paths, in 1e-10 m³/C", "methods_and_checks": ["Plane-wave PAW DFT, on perfect crystals at zero pressure, some of which may really be disordered, or stable only at another pressure or temperature. The main method is r²SCAN. Every method takes the main one's 0 K lattice. The transport is semiclassical, and the scattering isn't calculated: all states are assumed to have equal paths. The mean is a third of the Hall tensor's trace, and is negative for electrons. Our Hall coefficients missed their lab check, which was fixed beforehand for equal paths. In 15 nonmagnetic compounds at room temperature, two of them silicides and none an aluminide, the main method's differed from the measured ones by a median 59%, with one sign wrong, and 5 of 14 elements' signs were wrong too. For equal times the compounds' differed by 57%, with no sign wrong. With the phonons' own scattering they differed by 39%, with no sign wrong, in the 14 that gave a value. Most of the measurements are of films or were read off figures, and three doubtful ones were left out. Other studies of three of our worst misses, which we looked for only afterwards, differ from those used by up to tenfold and lie nearer to ours, so these figures may overstate our errors up to twofold."], "members": [{"member": "Nb3Be2 (P4/mbm)", "note": "In HSE06 the program warned of a possible lower state, with a gap or unpaired spins, though true metals can get that warning too. None was searched for.", "r²SCAN": 2.15, "PBEsol": 1.93, "LAK": 2.17, "HSE06": 2.09, "r²SCAN with spin–orbit coupling": 2.18}, {"member": "Nb3Si2 (P4/mbm)", "note": "In HSE06 the program warned of a possible lower state, with a gap or unpaired spins, though true metals can get that warning too. None was searched for.", "r²SCAN": -2.32, "PBEsol": -2.12, "LAK": -2.36, "HSE06": -2.2, "r²SCAN with spin–orbit coupling": -2.95}, {"member": "Nb3Ga2 (P4/mbm)", "note": "In HSE06 the program warned of a possible lower state, with a gap or unpaired spins, though true metals can get that warning too. None was searched for. In r²SCAN its ρλ differs 2.2-fold between directions, so a polycrystal's Hall coefficient can lie far from this mean.", "r²SCAN": 2.9, "PBEsol": 2.75, "LAK": 2.99, "HSE06": 2.93, "r²SCAN with spin–orbit coupling": 2.96}], "agreement": {"margin": 0.05, "all methods": {"on_each_member's_sign": {"agree": 3, "disagree": 0}, "on_each_pair's_order": {"agree": 3, "disagree": 0}}, "PBEsol against r²SCAN": {"on_each_member's_sign": {"agree": 3, "disagree": 0}, "on_each_pair's_order": {"agree": 3, "disagree": 0}, "mean_difference": -0.0567, "mean_absolute_difference_as_percent_of_the_mean_size": 7.7, "mean_absolute_difference_in_changes_between_members_as_percent_of_their_mean_size": 8.0}, "LAK against r²SCAN": {"on_each_member's_sign": {"agree": 3, "disagree": 0}, "on_each_pair's_order": {"agree": 3, "disagree": 0}, "mean_difference": 0.0233, "mean_absolute_difference_as_percent_of_the_mean_size": 2.0, "mean_absolute_difference_in_changes_between_members_as_percent_of_their_mean_size": 2.5}, "HSE06 against r²SCAN": {"on_each_member's_sign": {"agree": 3, "disagree": 0}, "on_each_pair's_order": {"agree": 3, "disagree": 0}, "mean_difference": 0.03, "mean_absolute_difference_as_percent_of_the_mean_size": 2.8, "mean_absolute_difference_in_changes_between_members_as_percent_of_their_mean_size": 3.4}, "r²SCAN with spin–orbit coupling against r²SCAN": {"on_each_member's_sign": {"agree": 3, "disagree": 0}, "on_each_pair's_order": {"agree": 3, "disagree": 0}, "mean_difference": -0.18, "mean_absolute_difference_as_percent_of_the_mean_size": 9.8, "mean_absolute_difference_in_changes_between_members_as_percent_of_their_mean_size": 13.2}}}, {"quantity": "the mean weak-field Hall coefficient at 295 K, for equal relaxation times, in 1e-10 m³/C", "methods_and_checks": ["Plane-wave PAW DFT, on perfect crystals at zero pressure, some of which may really be disordered, or stable only at another pressure or temperature. The main method is r²SCAN. Every method takes the main one's 0 K lattice. The transport is semiclassical, and the scattering isn't calculated: all states are assumed to have equal times. The mean is a third of the Hall tensor's trace, and is negative for electrons. Our Hall coefficients missed their lab check, which was fixed beforehand for equal paths. In 15 nonmagnetic compounds at room temperature, two of them silicides and none an aluminide, the main method's differed from the measured ones by a median 59%, with one sign wrong, and 5 of 14 elements' signs were wrong too. For equal times the compounds' differed by 57%, with no sign wrong. With the phonons' own scattering they differed by 39%, with no sign wrong, in the 14 that gave a value. Most of the measurements are of films or were read off figures, and three doubtful ones were left out. Other studies of three of our worst misses, which we looked for only afterwards, differ from those used by up to tenfold and lie nearer to ours, so these figures may overstate our errors up to twofold."], "members": [{"member": "Nb3Be2 (P4/mbm)", "note": "In HSE06 the program warned of a possible lower state, with a gap or unpaired spins, though true metals can get that warning too. None was searched for.", "r²SCAN": 1.76, "PBEsol": 1.73, "LAK": 1.54, "HSE06": 1.4, "r²SCAN with spin–orbit coupling": 1.78}, {"member": "Nb3Si2 (P4/mbm)", "note": "In HSE06 the program warned of a possible lower state, with a gap or unpaired spins, though true metals can get that warning too. None was searched for.", "r²SCAN": -4.69, "PBEsol": -4.49, "LAK": -4.78, "HSE06": -4.74, "r²SCAN with spin–orbit coupling": -5.47}, {"member": "Nb3Ga2 (P4/mbm)", "note": "In HSE06 the program warned of a possible lower state, with a gap or unpaired spins, though true metals can get that warning too. None was searched for. In r²SCAN its ρλ differs 2.2-fold between directions, so a polycrystal's Hall coefficient can lie far from this mean.", "r²SCAN": 2.21, "PBEsol": 2.1, "LAK": 2.27, "HSE06": 2.41, "r²SCAN with spin–orbit coupling": 2.21}], "agreement": {"margin": 0.05, "all methods": {"on_each_member's_sign": {"agree": 3, "disagree": 0}, "on_each_pair's_order": {"agree": 3, "disagree": 0}}, "PBEsol against r²SCAN": {"on_each_member's_sign": {"agree": 3, "disagree": 0}, "on_each_pair's_order": {"agree": 3, "disagree": 0}, "mean_difference": 0.02, "mean_absolute_difference_as_percent_of_the_mean_size": 3.9, "mean_absolute_difference_in_changes_between_members_as_percent_of_their_mean_size": 4.5}, "LAK against r²SCAN": {"on_each_member's_sign": {"agree": 3, "disagree": 0}, "on_each_pair's_order": {"agree": 3, "disagree": 0}, "mean_difference": -0.0833, "mean_absolute_difference_as_percent_of_the_mean_size": 4.3, "mean_absolute_difference_in_changes_between_members_as_percent_of_their_mean_size": 4.1}, "HSE06 against r²SCAN": {"on_each_member's_sign": {"agree": 3, "disagree": 0}, "on_each_pair's_order": {"agree": 3, "disagree": 0}, "mean_difference": -0.07, "mean_absolute_difference_as_percent_of_the_mean_size": 7.0, "mean_absolute_difference_in_changes_between_members_as_percent_of_their_mean_size": 8.1}, "r²SCAN with spin–orbit coupling against r²SCAN": {"on_each_member's_sign": {"agree": 3, "disagree": 0}, "on_each_pair's_order": {"agree": 3, "disagree": 0}, "mean_difference": -0.253, "mean_absolute_difference_as_percent_of_the_mean_size": 9.2, "mean_absolute_difference_in_changes_between_members_as_percent_of_their_mean_size": 11.6}}}, {"quantity": "the transverse magnetoresistance at 295 K, in 10 T and for a path of 10 nm, in %", "methods_and_checks": ["Plane-wave PAW DFT, on perfect crystals at zero pressure, some of which may really be disordered, or stable only at another pressure or temperature. The main method is r²SCAN. Every method takes the main one's 0 K lattice. The transport is semiclassical, and the scattering isn't calculated: all states are assumed to have equal paths. It's a mean over three axes at right angles, and has no lab check."], "members": [{"member": "Nb3Be2 (P4/mbm)", "note": "In HSE06 the program warned of a possible lower state, with a gap or unpaired spins, though true metals can get that warning too. None was searched for.", "r²SCAN": 1.9, "PBEsol": 2.1, "LAK": 1.8, "HSE06": 1.7, "r²SCAN with spin–orbit coupling": 2.9}, {"member": "Nb3Si2 (P4/mbm)", "note": "In HSE06 the program warned of a possible lower state, with a gap or unpaired spins, though true metals can get that warning too. None was searched for.", "r²SCAN": 2.1, "PBEsol": 2.2, "LAK": 1.9, "HSE06": 1.8, "r²SCAN with spin–orbit coupling": 2.5}, {"member": "Nb3Ga2 (P4/mbm)", "note": "In HSE06 the program warned of a possible lower state, with a gap or unpaired spins, though true metals can get that warning too. None was searched for.", "r²SCAN": 1.5, "PBEsol": 1.6, "LAK": 1.5, "HSE06": 1.4, "r²SCAN with spin–orbit coupling": 1.7}], "agreement": {"margin": 0.01, "all methods": {"on_each_member's_sign": {"agree": 3, "disagree": 0}, "on_each_pair's_order": {"agree": 2, "disagree": 1}}, "PBEsol against r²SCAN": {"on_each_member's_sign": {"agree": 3, "disagree": 0}, "on_each_pair's_order": {"agree": 3, "disagree": 0}, "mean_difference": 0.133, "mean_absolute_difference_as_percent_of_the_mean_size": 7.3, "mean_absolute_difference_in_changes_between_members_as_percent_of_their_mean_size": 16.7}, "LAK against r²SCAN": {"on_each_member's_sign": {"agree": 3, "disagree": 0}, "on_each_pair's_order": {"agree": 3, "disagree": 0}, "mean_difference": -0.1, "mean_absolute_difference_as_percent_of_the_mean_size": 5.5, "mean_absolute_difference_in_changes_between_members_as_percent_of_their_mean_size": 33.3}, "HSE06 against r²SCAN": {"on_each_member's_sign": {"agree": 3, "disagree": 0}, "on_each_pair's_order": {"agree": 3, "disagree": 0}, "mean_difference": -0.2, "mean_absolute_difference_as_percent_of_the_mean_size": 10.9, "mean_absolute_difference_in_changes_between_members_as_percent_of_their_mean_size": 33.3}, "r²SCAN with spin–orbit coupling against r²SCAN": {"on_each_member's_sign": {"agree": 3, "disagree": 0}, "on_each_pair's_order": {"agree": 2, "disagree": 1}, "mean_difference": 0.533, "mean_absolute_difference_as_percent_of_the_mean_size": 29.1, "mean_absolute_difference_in_changes_between_members_as_percent_of_their_mean_size": 133.3}}}]}